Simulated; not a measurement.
{"formula": "Y2Mo2Si2C", "space_group": "C2/m", "property": "relaxed structure and formation energy", "method": {"name": "r²SCAN", "program": "dft", "known_error": "On alloys and other crystals with few anions or none in our tests, it missed measured formation enthalpies by 0.05 eV per atom and volumes by 1.5% on average. Its competing phases and elements may have used one too. Put on one zero, their energies agreed within 0.13 meV per atom in nine of ten, but about one magnetic run in fifty ended in another state."}, "notes": ["A learned potential took the relaxation's first steps, and DFT finished it. No distortion of lower symmetry was looked for, except any that an order of spins or orbitals brings, so the crystal may be unstable against one.", "The hull is built from a list of measured and predicted phases of these elements, in the same method. Most of those were relaxed by a learned potential and then loosely by DFT, which in a few left the potential's cell as it was.", "In our tests the cohesive energies of 22 transition metals missed by 0.4 eV per atom on average, and a compound carries its elements' errors in proportion.", "The states at the Fermi level are averaged over about 0.1 eV.", "The formation energy is relative to hcp Y (ferromagnetic in r²SCAN, unlike the real metal; the moments lower that metal by about 40 meV per Y atom), bcc Mo, diamond Si and graphite.", "Our list of phases has no other structure of this formula, so none was compared."], "values": {"formation_energy_eV_per_atom": -0.666, "energy_above_hull_meV_per_atom": 0, "cohesive_energy_eV_per_atom": 5.87, "band_gap_eV": 0.0, "states_at_fermi_level_per_eV_per_atom": 0.24, "unenhanced_sommerfeld_coefficient_mJ_per_K2_per_mol_of_atoms": 0.56, "density_g_per_cm3": 5.91, "volume_Å3_per_atom": 17.56, "magnetic_order": "none", "dimensions_of_bonding": 3, "is_polar": false, "nearest_neighbours_Å": {"Mo–C": 2.0, "Si–Si": 2.47, "Y–C": 2.6}, "neighbours": {"Y": "2 C at 2.60 Å (95° apart), 5 Si (2 at 3.01, 1 at 3.10 and 2 at 3.12 Å), 5 Mo (2 at 3.26, 2 at 3.29 and 1 at 3.43 Å) and 1 Y at 3.53 Å", "Mo": "1 C at 2.00 Å, 3 Si (2 at 2.52 and 1 at 2.60 Å), 2 Mo at 2.71 Å and 5 Y (2 at 3.26, 2 at 3.29 and 1 at 3.43 Å)", "Si": "1 Si at 2.47 Å, 3 Mo (2 at 2.52 and 1 at 2.60 Å) and 5 Y (2 at 3.01, 1 at 3.10 and 2 at 3.12 Å)", "C": "2 Mo at 2.00 Å (180° apart) and 4 Y at 2.60 Å [CMo₂Y₄ octahedron, angles 85 to 95°]"}, "lowest_mixture_of_other_formulas": [{"formula": "Y2Mo2C3", "space_group": "C2/m", "share_of_atoms": 0.333, "formation_energy_eV_per_atom": -0.446, "structure_is_by_analogy": true}, {"formula": "Y2Mo3Si4", "space_group": "Pnma", "share_of_atoms": 0.286, "formation_energy_eV_per_atom": -0.692, "structure_is_by_analogy": true}, {"formula": "YSi", "space_group": "Cmcm", "share_of_atoms": 0.254, "formation_energy_eV_per_atom": -0.9, "structure_is_from": "the Materials Project"}, {"formula": "Mo3Si", "space_group": "Pm-3n", "share_of_atoms": 0.127, "formation_energy_eV_per_atom": -0.329, "structure_is_from": "the Materials Project"}], "energy_above_that_mixture_meV_per_atom": -49}, "structure": {"cell": {"a": 11.093, "b": 3.818, "c": 7.146, "beta": 125.68}, "sites": [["Y", "4i", 0.4252, 0, 0.7044], ["Mo", "4i", 0.206, 0, 0.0833], ["Si", "4i", 0.132, 0, 0.6653], ["C", "2a", 0, 0, 0]], "relaxed_in": "r²SCAN", "before_relaxation": {"source": "a calculated one, made by putting other elements into a structure from the Materials Project or the Crystallography Open Database and relaxing it with the learned potential PET-OMat", "space_group": "C2/m", "cell": {"a": 11.105, "b": 3.824, "c": 7.101, "beta": 125.37}, "sites": [["Y", "4i", 0.4261, 0, 0.7043], ["Mo", "4i", 0.2064, 0, 0.0841], ["Si", "4i", 0.132, 0, 0.6643], ["C", "2a", 0, 0, 0]]}}, "notes_on_the_results": {"notes": ["The relaxed crystal is itself among the listed phases, one from Alexandria.", "No lower state came from starting with parallel spins.", "Its electrons could fill whole bands, but these overlap the next by at least 0.71 eV."]}, "run_times": {"relaxation_and_ground_state": ["The learned potential PET-MAD, first guess at the structure, which DFT may not use (7 atoms): 10 s on 4 vCPUs (AMD EPYC).", "r²SCAN single point, 4 runs (7 atoms): from 11 s (288 k-points, light settings) to 17 s (288 k-points, spin-polarised, light settings) on 4 vCPUs (AMD EPYC), summing to 58 s.", "r²SCAN single point (7 atoms, 756 k-points): 8 s on 16 vCPUs (AMD EPYC).", "r²SCAN relaxation (7 atoms, 300 k-points, 6 steps): 9 s on 16 vCPUs (AMD EPYC).", "r²SCAN single point with band energies, 2 runs (7 atoms, 360 k-points): 12 s (bands at 477 k-points) and 20 s (bands at 1,709 k-points) on 16 vCPUs (AMD EPYC).", "r²SCAN single point with band energies, 2 runs (7 atoms, 360 k-points): 12 s (bands at 34 k-points) and 14 s (bands at 41 k-points) on 4 vCPUs (AMD EPYC).", "Together these used 19 vCPU-minutes."]}}